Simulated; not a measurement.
{"formula": "RbNaPdSb2", "space_group": "Cmcm", "property": "plasma frequency and Fermi velocity", "method": {"name": "r²SCAN+rVV10", "program": "The DFT code and BoltzTraP2 26.3.1", "known_error": "In our tests on 28 metals, its plasma frequencies missed the measured ones by 13% in the median and were mostly too high, most of all in the magnets Fe and FeSn, at 1.7 and 2.6 times the measured."}, "notes": ["BoltzTraP2 interpolated the bands from 6255 irreducible k-points. The sums over the Fermi surface are at 300 K, without spin–orbit coupling. The plasma frequency is Drude's, unscreened. All electrons are taken to have one mean free path λ, which isn't calculated. Correlations that make electrons heavier are left out."], "values": {"plasma_frequency_eV": 1.96, "rms_fermi_velocity_1e5_m_per_s": 4.61, "resistivity_times_mean_free_path_1e-16_ohm_m2": 60.7, "lowest_plasma_frequency_eV": 0.38, "highest_plasma_frequency_eV": 2.61, "resistivity_times_mean_free_path_along_best_axis_1e-16_ohm_m2": 38.1, "resistivity_times_mean_free_path_along_worst_axis_1e-16_ohm_m2": null}, "structure": {"cell": {"a": 6.128, "b": 17.194, "c": 5.725}, "sites": [["Rb", "4c", 0, 0.2015, 0.25], ["Na", "4c", 0, 0.5648, 0.25], ["Pd", "4a", 0, 0, 0], ["Sb", "8g", 0.2604, 0.903, 0.25]], "relaxed_in": "r²SCAN+rVV10", "starting_structure": "a calculated one, made by putting other elements into a structure from the Materials Project or the Crystallography Open Database and relaxing it with the learned potential PET-OMat"}, "ground_state": {"method": "r²SCAN+rVV10", "program": "dft", "energy_above_hull_meV_per_atom": 48, "magnetic_order": "none"}, "notes_on_the_results": {"notes": ["The plasma frequency is 2.61 eV along a, 2.15 along c and 0.38 along b, with a root mean square of 1.96. On their own k-mesh, these sums have 0.21 states per eV and atom at the Fermi level.", "The resistivity times λ is 38.1 × 10⁻¹⁶ Ω m² along a, 44.5 along c and 1400 along b, with a harmonic mean of 60.7. A product of over 999 isn't given as a value, since it is only rough, and the k-mesh's noise can make it far too low."]}, "run_times": {"this_property": ["r²SCAN+rVV10 single point with band energies, 15 runs (10 atoms, 160 k-points): from 9 s (bands at 316 k-points) to 98 s (bands at 1,564 k-points) on 16 vCPUs, summing to 10 min.", "BoltzTraP2, band interpolation and Boltzmann transport, 5 runs (10 atoms, 4 bands): from 2 s (51 irreducible k-points) to 26 s (2,195 irreducible k-points) on 4 vCPUs (AMD EPYC), summing to 41 s.", "BoltzTraP2, band interpolation and Boltzmann transport (10 atoms, 4 bands, 6,255 irreducible k-points): 1.9 min on 32 vCPUs (AMD EPYC).", "Together these used 3.8 vCPU-hours."]}}